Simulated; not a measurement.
{"formula": "MgBr2", "space_group": "P-3m1", "property": "electronic permittivity and Born charges", "method": {"name": "HSE06 perturbation theory, with the ions held, on the structure from r²SCAN+rVV10", "program": "dft", "known_error": "In our tests of HSE06 on 19 crystals without moments, the electronic permittivity was typically 2% from the measured one, and at worst 35% too low."}, "notes": ["The indices and the reflectance, at normal incidence, hold well below the gap and above the vibrations, and the polarisability is by Clausius and Mossotti's relation. A single permittivity is a mean over directions, and the single index and the reflectance follow from the mean electronic permittivity. The principal indices are listed lowest first, and the birefringence is their spread.", "Tensors have x along a and y in the plane of a and b, and a Born tensor is that of the atom at its site's listed position, with a row for each direction of the field.", "The structure's stability wasn't tested in HSE06.", "The remaining notes are on the crystal's structure and ground state.", "The gap of a halide in r²SCAN+rVV10 is typically 25 to 35% too narrow, by our tests."], "values": {"electronic_permittivity": 3.23, "refractive_index": 1.8, "principal_refractive_indices": [1.739, 1.825, 1.825], "birefringence": 0.086, "reflectance_below_the_gap": 0.081, "electronic_polarisability_Å3_per_formula_unit": 8.09, "electronic_permittivity_tensor": [[3.33, 0, 0], [0, 3.33, 0], [0, 0, 3.03]], "born_charges_e": [{"site": "Mg", "mean": 2.1, "tensor": [[2.36, 0, 0], [0, 2.36, 0], [0, 0, 1.56]]}, {"site": "Br", "mean": -1.05, "tensor": [[-1.18, 0, 0], [0, -1.18, 0], [0, 0, -0.78]]}]}, "structure": {"cell": {"a": 3.828, "c": 6.262}, "sites": [["Mg", "1a", 0, 0, 0], ["Br", "2d", "1/3", "2/3", 0.2395]], "relaxed_in": "r²SCAN+rVV10", "starting_structure": "a calculated one from the Materials Project"}, "ground_state": {"method": "r²SCAN+rVV10", "program": "dft", "energy_above_hull_meV_per_atom": 0, "magnetic_order": "none"}, "run_times": {"this_property": ["HSE06 single point (3 atoms, 36 k-points): 5 s on 16 vCPUs (AMD EPYC).", "HSE06 DFPT permittivity and Born charges with their ground state (3 atoms, 36 k-points, further k-points of its own for the field's response): 14 s on 16 vCPUs (AMD EPYC).", "Together these used 5.1 vCPU-minutes."]}}